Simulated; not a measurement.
{"formula": "ZnP2O6", "space_group": "C2/c", "property": "Seebeck coefficient against doping and temperature", "of": {"carriers": "electrons"}, "method": {"name": "Boltzmann equation at a constant relaxation time, on r²SCAN's bands with spin–orbit coupling", "program": "The DFT code and BoltzTraP2 26.3.1"}, "notes": ["BoltzTraP2 interpolated the bands from 197 k-points that symmetry leaves distinct, and misses further points near the edges by about 1 meV.", "Each mass is that of one parabolic band with as many electrons and the same conductivity or Seebeck coefficient.", "The values without an axis are for grains of all orientations side by side. In so low a symmetry the axes are the conductivity's principal ones, which are found anew at each doping and temperature.", "While one sign of carrier conducts, the coefficient depends on how the relaxation time changes with energy, and not on its length. The second set of values has scattering in proportion to the density of states, which in doped crystals missed measurements by more, nearly always falling short, and sometimes had the wrong sign.", "The highest power factor is sought among the dopings of 10¹⁷ to 10²¹ per cm³ that give the coefficient the carriers' own sign, and leave the Fermi level within 0.5 eV of the gap.", "Doping only moves the Fermi level in the static crystal's bands, which is crude at 10²¹ per cm³. Phonon drag and polarons are left out, and whether the crystal can be so doped or so heated isn't calculated.", "The remaining notes are on the crystal's structure and ground state.", "The gap in r²SCAN is typically 20 to 30% too narrow, by our tests."], "caution": "Some of these results are doubtful; see the notes after them.", "structure": {"cell": {"a": 9.752, "b": 8.874, "c": 4.982, "beta": 108.44}, "sites": [["Zn", "4e", 0, 0.117, 0.25], ["P", "8f", 0.2132, 0.4101, 0.241], ["O", "8f", 0.125, 0.0734, 0.6578], ["O", "8f", 0.148, 0.494, 0.4584], ["O", "8f", 0.1495, 0.2571, 0.191]], "relaxed_in": "r²SCAN", "starting_structure": "a measured one from the Crystallography Open Database"}, "values": {"net_doping_per_cm3": [1e+18, 1e+19, 1e+20, 1e+21], "seebeck_coefficient_microvolt_per_K": {"300 K": [-397, -207, -65, null], "600 K": [-487, -292, -119, null], "900 K": [-541, -344, -161, null]}, "seebeck_coefficient_with_scattering_by_density_of_states_microvolt_per_K": {"300 K": [-348, -165, -42, null], "600 K": [-439, -246, -84, null], "900 K": [-491, -295, -118, null]}, "seebeck_coefficient_by_axis_microvolt_per_K": {"best conducting": {"300 K": [-398, -207, -66, null], "600 K": [-488, -293, -120, null], "900 K": [-542, -345, -162, null]}, "second": {"300 K": [-397, -207, -65, null], "600 K": [-488, -292, -120, null], "900 K": [-541, -344, -161, null]}, "third": {"300 K": [-397, -207, -65, null], "600 K": [-486, -291, -118, null], "900 K": [-539, -342, -159, null]}}, "conductivity_over_relaxation_time_1e18_per_ohm_m_s": {"300 K": [0.059, 0.58, 5.6, null], "600 K": [0.057, 0.57, 5.5, null], "900 K": [0.056, 0.56, 5.4, null]}, "conductivity_over_relaxation_time_by_axis_1e18_per_ohm_m_s": {"best conducting": {"300 K": [0.06, 0.59, 5.7, null], "600 K": [0.058, 0.58, 5.7, null], "900 K": [0.057, 0.57, 5.6, null]}, "second": {"300 K": [0.059, 0.59, 5.7, null], "600 K": [0.058, 0.58, 5.6, null], "900 K": [0.057, 0.57, 5.5, null]}, "third": {"300 K": [0.057, 0.57, 5.4, null], "600 K": [0.055, 0.55, 5.3, null], "900 K": [0.054, 0.54, 5.2, null]}}, "fermi_level_above_the_conduction_band_bottom_eV": {"300 K": [-0.05, 0.02, 0.16, null], "600 K": [-0.16, -0.04, 0.15, null], "900 K": [-0.29, -0.11, 0.12, null]}, "conductivity_mass_in_electron_masses": {"300 K": [0.48, 0.48, 0.5, null], "600 K": [0.49, 0.49, 0.51, null], "900 K": [0.51, 0.51, 0.52, null]}, "seebeck_mass_in_electron_masses": {"300 K": [0.47, 0.47, 0.48, null], "600 K": [0.48, 0.48, 0.48, null], "900 K": [0.48, 0.48, 0.49, null]}, "highest_power_factor_over_relaxation_time_1e10_W_per_m_K2_s": {"300 K": 2.9, "600 K": 7.9, "900 K": 14}, "doping_at_that_power_factor_per_cm3": {"300 K": 3e+19, "600 K": 8e+19, "900 K": 1e+20}, "seebeck_coefficient_at_that_power_factor_microvolt_per_K": {"300 K": -130, "600 K": -132, "900 K": -135}, "gap_of_these_bands_eV": 5.71}, "ground_state": {"method": "r²SCAN", "program": "dft", "energy_above_hull_meV_per_atom": 0, "magnetic_order": "none"}, "notes_on_the_results": {"notes": ["The bands have a gap of 5.71 eV, against a gap of 5.71 eV without spin–orbit coupling.", "Within 0.3 eV of their bottom, the conduction bands have minima at Γ (one valley).", "A null Seebeck coefficient at one doping is where the Fermi level would lie over 0.5 eV beyond the gap, which wasn't calculated."], "on_the_method": {"known_error": "In our only tests with gaps over 1 eV in r²SCAN, on three oxides and TiCoSb, whose gaps reach 2.2 eV, it fell short of all 14 measured coefficients, typically by a third."}}, "run_times": {"this_property": ["r²SCAN+SOC single point with band energies, 3 runs (18 atoms, 48 k-points): from 16 s (bands at 32 k-points) to 40 s (bands at 141 k-points) on 16 vCPUs (AMD EPYC), summing to 80 s.", "BoltzTraP2, band interpolation and Boltzmann transport (18 atoms, 11 bands, 197 irreducible k-points): 5 s on 4 vCPUs (Intel Xeon).", "BoltzTraP2, band interpolation and search for valleys (18 atoms, 11 bands, 197 irreducible k-points): 3 s on 4 vCPUs (Intel Xeon).", "Together these used 22 vCPU-minutes."]}}